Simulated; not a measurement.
{"formula": "C4H9Br2NO2Pb2", "space_group": "P-1", "property": "band gap", "method": {"name": "HSE06, without phonons or spin–orbit coupling, but for the values that name the coupling", "program": "dft", "known_error": "In our tests on ten halides of Tl or Pb, HSE06 without spin–orbit coupling missed the measured gap by 0.3 eV on average, either way."}, "notes": ["HSE06's band edges were sought on its k-mesh, at points where the ground state's bands lie at or near their edges, and where its own levels pointed to a narrower gap. So a place that symmetry doesn't fix is usually taken from those bands, and is only rough.", "The change that spin–orbit coupling makes to the gap is from HSE06 made self-consistent with it.", "HSE06's band edges weren't searched for again with the coupling, so its gap with that may really be narrower.", "In our tests on five halides of Tl or Pb, HSE06's gap with the coupling was 0.4 to 1.0 eV narrower than the measured one.", "Coordinates of k are in the reciprocal axes of the conventional cell."], "caution": "The crystal's structure or ground state is in some doubt; see the notes after the results.", "values": {"band_gap_eV": 4.02, "gap_type": "indirect", "valence_top_at": "zone-boundary point k = (0.5, 0, 0)", "conduction_bottom_at": "zone-boundary point k = (0.5, 0.5, 0)", "least_direct_gap_eV": 4.12, "least_direct_gap_at": "near k = (0.42, 0.13, −0.24)", "band_gap_with_spin_orbit_eV": 3.61, "least_direct_gap_with_spin_orbit_eV": 3.68}, "structure": {"cell": {"a": 9.224, "b": 9.307, "c": 12.993, "alpha": 87.01, "beta": 69.67, "gamma": 81.32}, "sites": [["N", "2i", 0.2133, 0.1693, 0.3948], ["N", "2i", 0.2674, 0.7185, 0.0444], ["H", "2i", 0.0074, 0.6108, 0.0222], ["H", "2i", 0.0365, 0.1092, 0.3496], ["H", "2i", 0.0498, 0.6627, 0.7186], ["H", "2i", 0.0579, 0.444, 0.8393], ["H", "2i", 0.1095, 0.4169, 0.2863], ["H", "2i", 0.0954, 0.7423, 0.8991], ["H", "2i", 0.1706, 0.6133, 0.1905], ["H", "2i", 0.1948, 0.1617, 0.2374], ["H", "2i", 0.2161, 0.0659, 0.4242], ["H", "2i", 0.2302, 0.4974, 0.074], ["H", "2i", 0.2534, 0.7923, 0.7878], ["H", "2i", 0.3407, 0.5939, 0.8979], ["H", "2i", 0.3444, 0.3988, 0.2567], ["H", "2i", 0.3632, 0.7167, 0.0668], ["H", "2i", 0.4317, 0.1407, 0.266], ["H", "2i", 0.4287, 0.7523, 0.8919], ["H", "2i", 0.4368, 0.1566, 0.4004], ["H", "2i", 0.5043, 0.3773, 0.303], ["Pb", "2i", 0.0939, 0.3299, 0.5565], ["Pb", "2i", 0.1001, 0.9551, 0.1089], ["Pb", "2i", 0.3153, 0.1249, 0.8059], ["Pb", "2i", 0.3203, 0.6517, 0.4885], ["C", "2i", 0.0091, 0.633, 0.1038], ["C", "2i", 0.0302, 0.3385, 0.3274], ["C", "2i", 0.12, 0.1869, 0.3226], ["C", "2i", 0.1746, 0.6065, 0.1058], ["C", "2i", 0.2015, 0.7939, 0.8778], ["C", "2i", 0.3184, 0.7078, 0.9242], ["C", "2i", 0.3747, 0.1988, 0.3446], ["C", "2i", 0.3821, 0.3604, 0.3262], ["O", "2i", 0.0543, 0.616, 0.5628], ["O", "2i", 0.0589, 0.2224, 0.8649], ["O", "2i", 0.1607, 0.9399, 0.9164], ["O", "2i", 0.2885, 0.4386, 0.4221], ["Br", "2i", 0.2369, 0.992, 0.6213], ["Br", "2i", 0.2615, 0.8121, 0.3085], ["Br", "2i", 0.3398, 0.2155, 0.009], ["Br", "2i", 0.3368, 0.4176, 0.6786]], "relaxed_in": "r²SCAN+rVV10", "starting_structure": "a measured one from the Crystallography Open Database"}, "ground_state": {"method": "r²SCAN+rVV10", "program": "dft", "energy_above_hull_meV_per_atom": 130, "band_gap_eV": 3.44, "band_gap_with_spin_orbit_eV": 3.04, "magnetic_order": "none"}, "notes_on_the_results": {"notes": ["The remaining notes are on the crystal's structure and ground state.", "The ground state's band edges weren't searched for again with spin–orbit coupling, so its gap with that may be too wide."]}, "run_times": {"this_property": ["HSE06 single point with band energies, 2 runs (80 atoms, 6 k-points): 40 s (bands at 3 k-points) and 49 s (bands at 7 k-points) on 32 vCPUs (AMD EPYC).", "HSE06+SOC single point with band energies (80 atoms, 6 k-points, bands at 3 k-points): 5.4 min on 32 vCPUs (AMD EPYC).", "Together these used 3.7 vCPU-hours."]}}